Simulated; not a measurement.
{"material": "amorphous SiO₂/largely crystalline HfO₂ with an oxide layer of 50% Ga and 50% Mo", "family": "dipole layers between amorphous silica and largely crystalline hafnia", "design": {"dopant": "Ga", "codopant": "Mo", "share": 50}, "added_cations_1e14_per_cm2": {"Ga": 3.63, "Mo": 3.63}, "method": "Learned potentials made this structure. NEP89 quenched the two films, and PET-MAD relaxed them, and then, with every mass set to 25 u, melted the middle of the stack at 5000 K, held it at 3200 K for 4.5 ps, cooled it to 1400 K in 9 ps and then to 100 K, and relaxed it. r²SCAN at 500 eV (PAW, Γ point, dipole correction) then relaxed it for up to 12 steps, towards 0.12 eV/Å. Atoms tagged 0 stayed where the potentials put them, and those tagged 2 moved as one body. The undoped stacks' and crystalline oxides' values were calculated beforehand in the DFT code, with the same PAW files. A threshold shift is the vacuum step of a blank, which is the same stack with a layer of HfO₂, less this stack's.", "check_against_measurements": "This method missed its check: for six elements, differences between mean shifts were 0.32 V off, where 0.25 was allowed and predicting no change gives 0.44. That supports a large change's direction, and not its size. The other quantities are unchecked. No measured shift was compared for Ga. No measured shift was compared for Mo.", "limits": "There is no silicon channel, gate metal or fixed charge, and the layer was put at the interface by hand. The potentials have no explicit long-range electrostatics. PET-MAD's energies favour large dipoles more than r²SCAN's do, so it probably exaggerates differences between layers. The slab's free faces can set its gap. The melt's height is fixed by an assumed volume for each oxide, which the added thickness mostly repeats.", "note": "This is one small glass. Its step scatters from glass to glass by 0.6 to 1.2 V, depending on the layer, so only the mean of many is a prediction. A state's shares are as the DFT code divides it among the atoms, and another division would give other shares.", "zero_of_the_shifts": "The blank only adds HfO₂ to HfO₂, which should shift nothing, yet its vacuum step lies 0.26 ± 0.05 V from that of the stack with no layer, for an unknown cause. So the zero of these shifts is unsure by about that much, and those from the blank were mostly more negative than the measured ones.", "threshold_shift_of_all_cells_V": {"mean": -0.004, "standard_error": 0.075, "cells": 128, "mean_from_the_stack_with_no_layer": 0.261}, "r2SCAN": {"vacuum_step_hafnia_less_silica_eV": -1.831, "slab_gap_eV": 2.144, "highest_filled_state_shares": {"O": 0.95, "Si": 0.01, "Hf": 0.03, "Mo": 0.0, "Ga": 0.01}, "lowest_empty_state_shares": {"O": 0.39, "Si": 0.0, "Hf": 0.04, "Mo": 0.56, "Ga": 0.01}, "threshold_shift_V": 0.403, "largest_force_left_eV_per_angstrom": 0.367, "dopants": {"Ga": {"effective_coordination_number": 4.12, "oxygen_bond_angstrom": 1.871, "share_of_its_oxygens_on_Si": 0.13, "share_of_its_oxygens_on_Hf": 0.6}, "Mo": {"effective_coordination_number": 4.41, "oxygen_bond_angstrom": 1.814, "share_of_its_oxygens_on_Si": 0.2, "share_of_its_oxygens_on_Hf": 0.45}}, "Si_O_Si_bridges": 45, "oxygens_on_one_Si": 6, "O_O_bonds": 0}, "structure_from_the_learned_potentials": {"cell_angstrom": [10.5, 10.5, 30.0], "elements": "O Si Si Si O O O Si O O O Si Si O Si O Si Si Si O Si O O Si O O O Si Si O O O O O Si O O Si O O Si O O O O Si O O Si O O O O Si O Si O O O Si Si O O Si O O O O O O O O O O O O O O O Hf O O O Hf O O O Hf O O Hf O Hf O O O O Hf O O O Hf O O Hf O O Hf Hf Hf O O O Hf O Hf O O O O O Hf Hf Hf Hf O O O Hf Hf O O Hf O O O Hf Hf Hf O Hf O O O Mo O O O Ga Ga O O Mo O Ga O O Mo O O O Mo O Ga O O O O O O", "tags": "00111100000110111001000110100110001110100111110011010100111110001101111012212111111212121221211121122221122121122121221212122111122212221121222111111111111111111111111111", "positions_angstrom": [[3.377, 3.662, 6.041], [4.443, 4.417, 7.024], [7.209, 6.629, 9.181], [2.155, 1.794, 14.27], [10.304, 5.584, 14.704], [7.781, 7.071, 12.346], [4.053, 10.207, 8.489], [3.452, 9.07, 7.486], [10.32, 10.194, 5.854], [0.429, 7.787, 7.137], [9.6, 4.135, 7.352], [3.583, 9.055, 12.051], [4.817, 0.295, 9.776], [0.727, 4.237, 5.397], [4.881, 4.144, 12.54], [4.111, 1.709, 9.918], [0.938, 7.98, 11.502], [1.226, 7.245, 8.486], [0.24, 4.218, 8.471], [5.036, 2.717, 13.244], [5.361, 7.169, 6.969], [0.87, 9.965, 8.309], [9.397, 2.346, 5.363], [8.429, 8.25, 11.424], [0.813, 1.201, 10.208], [4.699, 8.564, 6.582], [8.25, 1.958, 11.014], [9.644, 3.925, 5.765], [10.428, 0.563, 8.984], [1.527, 6.69, 12.33], [9.047, 10.469, 9.54], [4.219, 6.012, 6.902], [7.773, 5.666, 7.996], [6.551, 6.678, 5.977], [1.396, 2.219, 11.361], [4.848, 3.943, 10.955], [9.953, 3.748, 9.795], [0.819, 9.331, 6.809], [3.54, 1.825, 15.294], [2.749, 7.837, 8.324], [1.814, 3.294, 6.243], [8.229, 7.714, 9.865], [2.282, 1.661, 12.64], [7.457, 9.273, 17.69], [6.169, 5.07, 12.899], [3.055, 6.481, 12.896], [6.019, 4.172, 6.632], [0.948, 5.666, 8.582], [7.832, 0.453, 10.496], [6.429, 0.5, 9.681], [9.992, 1.498, 7.731], [9.951, 8.396, 11.958], [1.41, 1.772, 5.833], [3.805, 3.269, 9.952], [2.364, 9.515, 6.358], [7.235, 5.285, 6.487], [1.998, 9.2, 11.699], [2.287, 3.343, 10.569], [0.733, 7.725, 9.931], [9.263, 3.243, 11.186], [7.326, 5.577, 11.902], [4.112, 3.984, 8.549], [5.928, 7.349, 8.497], [10.37, 1.303, 6.149], [6.768, 5.665, 10.388], [0.058, 2.825, 12.074], [1.483, 3.366, 7.841], [7.739, 9.731, 11.586], [4.523, 9.88, 11.06], [8.519, 4.471, 11.91], [3.501, 4.93, 12.9], [8.346, 4.826, 5.37], [8.458, 3.898, 20.807], [3.281, 5.232, 22.819], [10.28, 10.481, 22.816], [8.831, 8.9, 20.173], [6.78, 7.76, 22.629], [5.076, 1.298, 20.837], [3.081, 6.032, 19.189], [3.127, 7.585, 20.49], [1.473, 1.529, 21.085], [9.4, 9.613, 15.209], [1.51, 8.837, 20.025], [10.281, 3.758, 24.205], [5.06, 6.756, 20.895], [8.529, 2.465, 24.576], [9.337, 3.292, 18.59], [1.53, 1.095, 23.099], [3.446, 2.92, 18.372], [5.03, 7.717, 24.584], [3.281, 3.757, 24.202], [6.492, 9.759, 20.083], [5.032, 1.094, 23.099], [10.367, 6.17, 19.071], [1.39, 3.765, 20.024], [6.843, 1.48, 18.831], [3.279, 2.506, 22.615], [7.81, 2.801, 17.139], [0.032, 9.324, 17.745], [1.534, 4.905, 24.636], [3.28, 10.479, 22.813], [8.53, 6.35, 23.116], [1.53, 2.464, 24.57], [6.854, 6.507, 19.064], [8.536, 5.14, 19.156], [8.531, 10.161, 24.633], [10.281, 5.234, 22.823], [7.011, 7.853, 20.514], [10.28, 9.014, 24.211], [6.471, 5.647, 16.263], [1.502, 6.544, 21.101], [5.03, 2.463, 24.571], [10.273, 2.51, 22.618], [5.1, 5.318, 19.234], [5.031, 4.904, 24.634], [10.36, 7.638, 20.492], [10.272, 7.761, 22.63], [8.528, 7.718, 24.591], [8.4, 1.312, 20.923], [6.779, 2.508, 22.616], [6.711, 3.972, 18.786], [8.53, 1.098, 23.101], [6.776, 2.72, 20.487], [5.033, 6.346, 23.112], [6.782, 3.757, 24.204], [3.961, 7.457, 11.917], [4.864, 3.814, 20.59], [1.361, 8.447, 15.555], [8.4, 0.076, 19.012], [3.281, 9.013, 24.208], [6.782, 5.233, 22.821], [1.532, 10.16, 24.63], [10.18, 2.529, 20.44], [5.029, 10.16, 24.631], [1.528, 7.718, 24.583], [8.532, 4.906, 24.637], [7.621, 10.137, 15.983], [3.122, 2.557, 20.372], [6.781, 9.012, 24.21], [1.099, 4.654, 17.074], [1.531, 6.347, 23.113], [6.781, 10.48, 22.816], [3.278, 7.758, 22.628], [4.907, 5.672, 17.331], [0.241, 4.207, 15.554], [4.279, 8.874, 19.355], [4.809, 0.492, 17.593], [6.121, 9.521, 14.785], [1.459, 5.15, 18.827], [3.253, 1.582, 17.173], [1.836, 0.442, 17.284], [9.315, 3.163, 15.686], [0.511, 9.79, 16.054], [8.571, 6.54, 20.985], [1.343, 10.384, 19.001], [1.186, 0.654, 14.828], [4.122, 8.653, 16.453], [4.692, 8.358, 14.906], [3.141, 0.58, 19.592], [5.988, 7.016, 14.947], [10.311, 0.826, 19.364], [4.958, 0.051, 19.296], [3.365, 7.033, 14.379], [5.403, 2.35, 14.94], [6.243, 3.781, 15.803], [8.231, 5.153, 17.088], [8.749, 0.981, 17.16], [1.51, 3.277, 14.576], [6.726, 1.443, 15.782], [3.832, 9.499, 13.589]]}, "structure_after_r2SCAN": {"cell_angstrom": [10.5, 10.5, 30.0], "elements": "O Si Si Si O O O Si O O O Si Si O Si O Si Si Si O Si O O Si O O O Si Si O O O O O Si O O Si O O Si O O O O Si O O Si O O O O Si O Si O O O Si Si O O Si O O O O O O O O O O O O O O O Hf O O O Hf O O O Hf O O Hf O Hf O O O O Hf O O O Hf O O Hf O O Hf Hf Hf O O O Hf O Hf O O O O O Hf Hf Hf Hf O O O Hf Hf O O Hf O O O Hf Hf Hf O Hf O O O Mo O O O Ga Ga O O Mo O Ga O O Mo O O O Mo O Ga O O O O O O", "tags": "00111100000110111001000110100110001110100111110011010100111110001101111012212111111212121221211121122221122121122121221212122111122212221121222111111111111111111111111111", "positions_angstrom": [[3.377, 3.662, 6.041], [4.443, 4.417, 7.024], [7.193, 6.617, 9.18], [1.786, 1.91, 14.29], [9.685, 5.502, 14.996], [7.69, 7.089, 12.344], [4.053, 10.207, 8.489], [3.452, 9.07, 7.486], [10.32, 10.194, 5.854], [0.429, 7.787, 7.137], [9.6, 4.135, 7.352], [3.496, 9.062, 12.048], [4.773, 0.298, 9.794], [0.727, 4.237, 5.397], [4.761, 4.168, 12.563], [4.043, 1.704, 9.943], [0.848, 8.007, 11.465], [1.226, 7.245, 8.486], [0.24, 4.218, 8.471], [4.841, 2.766, 13.32], [5.361, 7.169, 6.969], [0.87, 9.965, 8.309], [9.397, 2.346, 5.363], [8.354, 8.26, 11.42], [0.788, 1.219, 10.215], [4.699, 8.564, 6.582], [8.186, 1.98, 10.975], [9.644, 3.925, 5.765], [10.428, 0.563, 8.984], [1.396, 6.693, 12.275], [9.03, 10.486, 9.533], [4.219, 6.012, 6.902], [7.773, 5.666, 7.996], [6.551, 6.678, 5.977], [1.314, 2.285, 11.349], [4.778, 3.932, 10.982], [9.899, 3.789, 9.781], [0.819, 9.331, 6.809], [3.06, 2.001, 15.412], [2.749, 7.837, 8.324], [1.814, 3.294, 6.243], [8.199, 7.706, 9.87], [2.138, 1.807, 12.7], [6.876, 9.027, 17.598], [6.039, 5.117, 12.896], [2.902, 6.477, 12.862], [6.019, 4.172, 6.632], [0.948, 5.666, 8.582], [7.796, 0.466, 10.466], [6.38, 0.513, 9.675], [9.992, 1.498, 7.731], [9.874, 8.432, 11.942], [1.41, 1.772, 5.833], [3.76, 3.27, 9.946], [2.364, 9.515, 6.358], [7.235, 5.285, 6.487], [1.922, 9.212, 11.65], [2.228, 3.375, 10.538], [0.667, 7.745, 9.897], [9.171, 3.282, 11.15], [7.221, 5.592, 11.911], [4.112, 3.984, 8.549], [5.928, 7.349, 8.497], [10.37, 1.303, 6.149], [6.709, 5.667, 10.38], [-0.039, 2.87, 12.038], [1.483, 3.366, 7.841], [7.679, 9.747, 11.557], [4.47, 9.876, 11.076], [8.412, 4.478, 11.918], [3.36, 4.936, 12.88], [8.346, 4.826, 5.37], [7.542, 3.516, 21.013], [2.334, 4.878, 22.966], [9.332, 10.127, 22.963], [7.893, 8.484, 20.17], [5.832, 7.405, 22.776], [4.105, 0.89, 21.015], [2.159, 5.746, 19.314], [2.219, 7.295, 20.608], [0.555, 1.192, 21.256], [9.016, 9.782, 15.249], [0.591, 8.551, 20.158], [9.334, 3.404, 24.352], [4.141, 6.408, 20.975], [7.582, 2.11, 24.723], [8.577, 3.02, 18.829], [0.583, 0.741, 23.246], [2.795, 2.941, 18.618], [4.082, 7.363, 24.731], [2.334, 3.403, 24.349], [5.568, 9.314, 20.055], [4.085, 0.74, 23.246], [9.479, 5.872, 19.284], [0.52, 3.42, 20.193], [5.775, 1.031, 19.099], [2.332, 2.152, 22.762], [7.224, 2.725, 17.181], [-0.033, 9.063, 17.546], [0.587, 4.55, 24.783], [2.333, 10.125, 22.96], [7.583, 5.996, 23.263], [0.582, 2.11, 24.716], [5.957, 6.183, 19.047], [7.665, 4.82, 19.428], [7.583, 9.807, 24.78], [9.334, 4.88, 22.97], [6.029, 7.444, 20.604], [9.332, 8.66, 24.358], [5.809, 5.62, 16.738], [0.603, 6.229, 21.25], [4.083, 2.109, 24.718], [9.326, 2.155, 22.765], [4.047, 4.797, 19.248], [4.084, 4.549, 24.781], [9.479, 7.383, 20.658], [9.324, 7.407, 22.777], [7.58, 7.364, 24.738], [7.49, 0.946, 21.068], [5.832, 2.153, 22.763], [5.885, 3.614, 18.936], [7.582, 0.743, 23.248], [5.861, 2.381, 20.656], [4.085, 5.992, 23.259], [5.834, 3.402, 24.351], [3.86, 7.455, 11.938], [4.012, 3.451, 20.837], [1.018, 8.542, 15.154], [7.439, -0.269, 19.144], [2.333, 8.658, 24.355], [5.835, 4.878, 22.968], [0.584, 9.805, 24.777], [9.282, 2.106, 20.583], [4.082, 9.805, 24.778], [0.58, 7.364, 24.73], [7.585, 4.551, 24.784], [7.183, 10.088, 16.01], [2.207, 2.259, 20.596], [5.833, 8.658, 24.357], [0.409, 4.331, 17.283], [0.583, 5.993, 23.26], [5.834, 10.125, 22.963], [2.331, 7.403, 22.774], [4.039, 5.302, 17.377], [-0.343, 4.052, 15.686], [3.273, 8.681, 19.486], [3.855, 0.359, 17.723], [5.953, 9.298, 14.658], [0.538, 4.863, 19.06], [2.546, 1.686, 17.287], [1.01, 0.716, 17.276], [8.757, 2.954, 15.782], [0.212, 9.803, 15.892], [7.609, 6.2, 21.134], [0.53, 10.146, 18.966], [0.873, 0.68, 14.714], [3.853, 8.703, 16.439], [4.443, 8.282, 14.929], [2.184, 0.452, 19.608], [5.604, 6.85, 15.257], [9.419, 0.353, 19.523], [4.054, -0.181, 19.392], [3.117, 7.018, 14.37], [4.918, 2.405, 15.048], [5.744, 3.764, 15.994], [7.602, 4.873, 17.359], [7.958, 0.846, 17.461], [0.97, 3.303, 14.628], [6.114, 1.336, 15.882], [3.666, 9.48, 13.597]]}, "run_times": ["melt and quench of 2 cells with the learned potential PET-MAD, 64 runs (170 atoms): 2,516 to 6,238 s each on 4 vCPUs (AMD EPYC, Intel Xeon).", "r²SCAN relaxation, 128 runs (170 atoms): 104 to 777 s each on 16 vCPUs (AMD EPYC, Intel Xeon).", "HSE06 single point, 4 runs (170 atoms): 717 to 987 s each on 16 vCPUs (AMD EPYC, Intel Xeon)."]}